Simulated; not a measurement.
{"formula": "Zr2Ni", "space_group": "I4/mcm", "property": "surface energy and work function", "of": {"face": "(1 0 1)", "termination": "Zr, with Ni at 0.35 Å beneath it as cut"}, "method": {"name": "r²SCAN on a slab", "program": "dft", "known_error": "In our r²SCAN tests, work functions were 0.2 eV too low on average and up to 0.7 (37 faces of 16 crystals), and five elements' mean surface energies within 21% of measurement; compounds' are untested."}, "notes": ["The slab has no spin, so any moment that Ni would take up at the face is left out.", "The surface stress is rough: in our test on one face of a metal, it went from 0.8 to 1.9 N/m with the mesh and the thickness.", "The cut breaks 33.4 Zr–Zr (3.01 to 3.42 Å), 14.8 Zr–Ni (2.75 Å) and 3.7 Ni–Ni (2.62 Å) bonds per nm², for the two new faces together.", "The slab is bare and stoichiometric. A learned potential (PET-OMat) chose its cut and starting positions, from which r²SCAN relaxed it. A reconstruction may have been missed, and no other thickness was tried."], "structure": {"cell": {"a": 6.473, "c": 5.246}, "sites": [["Zr", "8h", 0.1644, 0.6644, 0], ["Ni", "4a", 0, 0, 0.25]], "relaxed_in": "r²SCAN", "starting_structure": "a measured one from the Crystallography Open Database", "slab": {"atoms": 24, "thickness_A": 16.3, "surface_cell": {"a": 5.28, "b": 5.28, "gamma": 75.7}}}, "values": {"surface_energy_J_per_m2": 1.86, "work_function_eV": 3.52, "tensile_surface_stress_averaged_over_directions_N_per_m": 1.9, "outer_atoms_move_out_from_slab_middle_A": {"Zr": -0.09}}, "ground_state": {"method": "r²SCAN", "program": "dft", "energy_above_hull_meV_per_atom": 0, "magnetic_order": "none"}, "run_times": {"this_property": ["The learned potential PET-OMat, first guess at the structure, which DFT may not use (6 atoms): 17 s on 4 vCPUs (Intel Xeon).", "The learned potential PET-OMat, screening and relaxations of candidate slabs, 3 runs (at most 112 atoms): from 28 s (1 face) to 79 s (13 faces) on 16 vCPUs (AMD EPYC), summing to 2.3 min.", "r²SCAN relaxation in a fixed cell, 4 runs (cell with vacuum): from 39 s (18 atoms, 49 k-points, 5 steps) to 1.9 min (30 atoms, 35 k-points, 5 steps) on 16 vCPUs, summing to 4.7 min.", "r²SCAN single point, 5 runs: from 56 s (12 atoms, 990 k-points) to 2.1 min (24 atoms, 121 k-points, cell with vacuum) on 16 vCPUs, summing to 7.8 min.", "r²SCAN single point, 3 runs (6 atoms): from 43 s (1,815 k-points) to 76 s (2,002 k-points) on 4 vCPUs (Intel Xeon), summing to 2.8 min.", "Together these used 4.1 vCPU-hours.", "These runs were for 4 cuts of its faces together."]}}